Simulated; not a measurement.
{"material": "Cu(111) on NbB(111) (CrB structure)", "family": "metal films on borides", "design": {"metal": "Cu(111)", "substrate": "NbB(111)"}, "interface": "Cu(111) on NbB(111) (CrB structure)", "metal_structure": "fcc", "model": "A clean film on a clean face, at 0 K. It is strained to a common cell with at least six of its atoms to a layer, and never to a smaller one or a multiple of that, even where the two lattices match, so it usually meets the face at many different sites. The work of adhesion is the work to part them, or twice the metal's surface energy if that is less. The contact angle follows from it by the Young–Dupré equation.", "method": "r²SCAN+rVV10 with PAW at 450 eV, in the DFT code. The learned potential PET-MAD searched for the face's reconstruction and the film's placing, and DFT relaxed the lowest that it found, with the ceramic's lower half held and the film's outer layers rigid. There is no dipole correction. Each material's crystal and surface energy, and an insulator's band edges, were calculated once beforehand, and aren't among this design's timed runs.", "check_against_measurements": {"summary": "The work of adhesion was compared with published wetting, mostly read at second hand (Samsonov 1973, Passerone 2006 and 2007, and others). Nearly all is of liquid drops, whose works were divided by 0.78, the median ratio of the liquids' measured tensions to the calculated surface energies. On 18 pairs, changes were 1.21 J/m² off, against 1.36 for predicting none. All 18 were calculated to wet fully, though 13 were measured at over 90°, perhaps on oxidised faces. Each value is then twice the metal's surface energy, whatever the substrate. With one disputed pair, Cu on TiB₂, the method is no better than predicting no change. The height is unchecked. Those pairs are all on TiB₂, ZrB₂ and HfB₂, so the other borides are unchecked, as are films of Sb, Bi and compounds.", "properties": {"work of adhesion": {"bar": "missed, with an error in a change of 1.21 J/m² where at most 0.45 was allowed, and 55% of signs right where 80% were needed", "least_change_taken_as_resolved": "1.3 J/m²"}}}, "known_limit": "The work to part is the strained film's, while the metal's surface energy is the unstrained one. The contact angle, the cap on the work of adhesion and any interface energy therefore mix the two, and may be biased where the strain changes the film's area by over 5%, as it does in this cell. The size of that bias wasn't calculated.", "work_of_adhesion_J_per_m2": 3.65, "work_to_part_J_per_m2": 3.65, "work_to_part_before_sides_relax_J_per_m2": 4.35, "work_to_part_by_PET_MAD_J_per_m2": 3.21, "given_back_as_sides_relax_J_per_m2": {"film": 0.6, "ceramic": 0.1}, "contact_angle_degrees": 14, "metal_surface_energy_J_per_m2": 1.85, "ceramic_surface_energy_mean_of_both_faces_J_per_m2": 3.44, "first_layer_above_highest_ceramic_atom_angstrom": 1.68, "first_layer_to_nearest_ceramic_atom": {"Cu–B": {"least_angstrom": 2.14, "mean_angstrom": 2.3, "film_atoms": 7, "film_atoms_near_the_least": 5, "near_means_within_angstrom": 0.35}, "Cu–Nb": {"least_angstrom": 2.46, "mean_angstrom": 2.67, "film_atoms": 7, "film_atoms_near_the_least": 6, "near_means_within_angstrom": 0.35}}, "in_the_top_angstrom_of_a_cell_of_the_bare_face": "2 B and 2 Nb", "area_angstrom2": 41.2, "film_principal_strains": [0.0481, 0.0227], "angle_as_laid_between_film_shortest_in_plane_bond_and_face_shortest_repeat_degrees": 29.3, "k_mesh": [6, 3, 1], "crystals": ["NbB is indexed in Cmcm, with a = 3.293 Å, b = 8.729 Å, c = 3.163 Å, as DFT relaxed it. It started from the Crystallography Open Database's entry 1511254, which PET-MAD relaxed first."], "structure_relaxed_by_PET_MAD": {"cell_angstrom": [[1.162, 4.416, 0.0], [-8.168, 4.416, 0.0], [0.0, 0.0, 26.25]], "elements": ["B", "B", "Nb", "Nb", "Nb", "Nb", "B", "B", "B", "B", "Nb", "Nb", "Nb", "Nb", "B", "B", "B", "B", "Nb", "Nb", "Nb", "Nb", "B", "B", "B", "B", "Nb", "Nb", "Nb", "Nb", "B", "B", "Cu", "Cu", "Cu", "Cu", "Cu", "Cu", "Cu", "Cu", "Cu", "Cu", "Cu", "Cu", "Cu", "Cu", "Cu", "Cu", "Cu", "Cu", "Cu", "Cu", "Cu", "Cu", "Cu", "Cu", "Cu", "Cu", "Cu", "Cu"], "positions_angstrom": [[-3.428, 3.938, 5.5], [-6.93, 8.353, 5.5], [0.008, 1.892, 5.596], [-3.495, 6.308, 5.596], [-1.134, 4.568, 6.088], [-5.799, 4.568, 6.088], [-2.438, 2.542, 6.096], [-5.941, 6.957, 6.096], [-2.245, 6.068, 7.583], [-6.91, 6.068, 7.583], [-3.527, 4.048, 7.799], [-7.03, 8.464, 7.799], [-1.152, 2.288, 8.24], [-4.655, 6.704, 8.24], [-1.281, 4.683, 8.431], [-5.946, 4.683, 8.431], [-2.229, 3.789, 9.834], [-6.896, 3.783, 9.84], [-2.364, 6.18, 10.026], [-7.031, 6.18, 10.018], [0.019, 4.429, 10.476], [-4.644, 4.407, 10.456], [-1.283, 2.414, 10.657], [-4.775, 6.81, 10.662], [-2.214, 1.534, 12.072], [-5.723, 5.901, 12.028], [-2.352, 3.9, 12.24], [-7.01, 3.868, 12.244], [0.024, 2.16, 12.615], [-3.498, 6.531, 12.638], [-0.043, 4.56, 12.857], [-4.721, 4.503, 12.806], [-4.46, 7.726, 14.714], [-2.333, 8.948, 14.595], [-1.415, 6.233, 14.276], [-6.881, 7.879, 14.697], [-4.72, 10.14, 14.187], [-8.079, 12.644, 14.66], [-7.223, 10.195, 14.935], [-3.66, 8.649, 16.743], [-3.078, 6.13, 16.48], [-1.273, 7.915, 16.644], [-6.115, 9.141, 16.728], [-4.429, 11.072, 16.621], [-8.822, 9.811, 16.687], [-6.934, 11.749, 16.758], [-3.342, 10.016, 18.694], [-2.673, 7.492, 18.694], [-2.004, 4.969, 18.694], [-5.841, 10.646, 18.694], [-5.173, 8.123, 18.694], [-8.341, 11.277, 18.694], [-7.672, 8.754, 18.694], [-4.116, 7.072, 20.75], [-2.286, 8.964, 20.75], [-1.617, 6.441, 20.75], [-6.616, 7.703, 20.75], [-4.785, 9.595, 20.75], [-7.954, 12.749, 20.75], [-7.285, 10.226, 20.75]]}, "structure_relaxed_by_DFT": {"cell_angstrom": [[1.162, 4.416, 0.0], [-8.168, 4.416, 0.0], [0.0, 0.0, 26.25]], "elements": ["B", "B", "Nb", "Nb", "Nb", "Nb", "B", "B", "B", "B", "Nb", "Nb", "Nb", "Nb", "B", "B", "B", "B", "Nb", "Nb", "Nb", "Nb", "B", "B", "B", "B", "Nb", "Nb", "Nb", "Nb", "B", "B", "Cu", "Cu", "Cu", "Cu", "Cu", "Cu", "Cu", "Cu", "Cu", "Cu", "Cu", "Cu", "Cu", "Cu", "Cu", "Cu", "Cu", "Cu", "Cu", "Cu", "Cu", "Cu", "Cu", "Cu", "Cu", "Cu", "Cu", "Cu"], "positions_angstrom": [[-3.428, 3.938, 5.5], [-6.93, 8.353, 5.5], [0.008, 1.892, 5.596], [-3.495, 6.308, 5.596], [-1.134, 4.568, 6.088], [-5.799, 4.568, 6.088], [-2.438, 2.542, 6.096], [-5.941, 6.957, 6.096], [-2.245, 6.068, 7.583], [-6.91, 6.068, 7.583], [-3.527, 4.048, 7.799], [-7.03, 8.464, 7.799], [-1.152, 2.288, 8.24], [-4.655, 6.704, 8.24], [-1.281, 4.683, 8.431], [-5.946, 4.683, 8.431], [-2.236, 3.796, 9.809], [-6.905, 3.787, 9.816], [-2.372, 6.188, 10.01], [-7.034, 6.185, 10.0], [0.004, 4.448, 10.459], [-4.662, 4.43, 10.447], [-1.29, 2.424, 10.628], [-4.782, 6.824, 10.639], [-2.23, 1.54, 12.052], [-5.735, 5.918, 12.001], [-2.361, 3.911, 12.182], [-7.02, 3.894, 12.203], [0.018, 2.187, 12.571], [-3.501, 6.554, 12.629], [-0.056, 4.592, 12.852], [-4.74, 4.529, 12.797], [-4.518, 7.794, 14.659], [-2.344, 8.9, 14.541], [-1.422, 6.266, 14.244], [-6.908, 7.898, 14.652], [-4.728, 10.185, 14.147], [-8.092, 12.685, 14.603], [-7.241, 10.193, 14.875], [-3.668, 8.651, 16.672], [-3.093, 6.147, 16.349], [-1.276, 7.91, 16.571], [-6.115, 9.145, 16.641], [-4.436, 11.078, 16.545], [-8.829, 9.806, 16.615], [-6.944, 11.736, 16.679], [-3.337, 10.021, 18.595], [-2.668, 7.498, 18.595], [-1.999, 4.975, 18.595], [-5.836, 10.652, 18.595], [-5.168, 8.129, 18.595], [-8.336, 11.283, 18.595], [-7.667, 8.76, 18.595], [-4.112, 7.078, 20.65], [-2.28, 8.97, 20.65], [-1.612, 6.447, 20.65], [-6.611, 7.708, 20.65], [-4.78, 9.601, 20.65], [-7.948, 12.755, 20.65], [-7.28, 10.232, 20.65]]}, "run_times": ["search of a film's placings with PET-MAD (60 atoms): 42 s on 16 vCPUs (Intel Xeon).", "r²SCAN+rVV10 relaxation of a slab, 5 runs (28 to 60 atoms): 33 to 239 s each on 16 vCPUs (AMD EPYC, Intel Xeon)."]}